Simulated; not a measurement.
{"formula": "V3Ge0.25Ga0.75", "space_group": "Pm-3n", "property": "random alloy", "of": {"alloy": "V3Ge1-xGax", "x": 0.75}, "method": {"name": "r²SCAN on a special quasirandom cell of 64 atoms, at 0 K and without the entropy of mixing", "program": "The DFT code, and icet 4.0 for the arrangement", "known_error": "We have no test on such alloys, and in our tests on eight alloys of two metals, the mixing energy missed the measured or fitted one by 17 meV per atom on average, and by 48 in Cu–Au."}, "notes": ["In our tests on metals, r²SCAN made strong magnets' moments 14% too large on average, and gave moments to many that have no magnetic order, which can also shift a mixing energy.", "The cell holds only 4 Ge atoms, so it is a rough stand-in for a random alloy.", "The distances are means over each shared site's 12 nearest atoms.", "The formation energy is relative to bcc V, α-Ga and diamond Ge."], "caution": "Some of these results are doubtful; see the notes after them.", "structure": {"cell": {"a": 4.809}, "sites": [["V", "6c", 0.25, 0, 0.5], [{"Ge": 0.25, "Ga": 0.75}, "2a", 0, 0, 0]], "relaxed_in": "r²SCAN", "starting_structure": "one between the relaxed V3Ge and V3Ga, both begun in the structure of V3Ge, which is a measured one from the Crystallography Open Database"}, "values": {"mixing_energy_meV_per_atom": 4.7, "interaction_parameter_eV_per_shared_site": 0.101, "formation_energy_eV_per_atom": -0.278, "net_spin_moment_μB_per_atom": 0.0, "mean_sizes_of_spin_moments_in_atomic_spheres_μB": {"V": 1.16}, "density_g_per_cm3": 6.67, "volume_Å3_per_atom": 13.9, "volume_above_vegards_law_percent": 0.9, "mean_nearest_neighbour_distances_Å": {"V–Ge": 2.68, "V–Ga": 2.69}}, "ground_state": {"method": "r²SCAN", "program": "dft", "energy_above_hull_meV_per_atom": 27}, "notes_on_the_results": {"notes": ["Those differ slightly, which adds to the error of any difference between the runs, and can by itself fail a check.", "Among measured and predicted phases the hull is of V3Ga (Fm-3m) and V3Ge (Pm-3n), and lies 22 meV per atom below the end members in this structure, from which the mixing energy is taken.", "The mixing energy takes the end members on the cell's own k-points, and would be 4.7 meV per atom with them on their usual meshes. In our tests on small cells of metals, the k-points left errors of up to 4 meV per atom in the mixing energy.", "The cell's spins were started in the ferromagnetic order that was found for V3Ge. Another cell, which was started in V3Ga's order, gave a mixing energy of 6.2 meV per atom, at x = 0.75. No other start was tried, so a lower state may exist, and a real alloy's spins may be disordered. The mixing energy is taken from each end member's own lowest state, which for V3Ga is antiferromagnetic.", "V3Ge has no spin on some or all of the sites of V, whose spins were started in both directions, which needn't be their own order.", "Of its spins, 24 of the 48 on V ended against the net moment, and none had turned over.", "The structure is the supercell's average, in V3Ge's symmetry, and the atoms lie up to 0.06 Å from its sites. A learned potential took the relaxation's first steps, and DFT finished it.", "Another structure of this formula, one from Alexandria in space group Pmmm, lies 10 meV per atom above the crystal."]}, "run_times": {"this_property": ["r²SCAN single point, 11 runs (8 atoms): from 6 s (500 k-points, light settings) to 53 s (500 k-points, spin-polarised, light settings) on 4 vCPUs, summing to 3.7 min.", "r²SCAN single point, 3 runs (16 atoms, spin-polarised, light settings): from 5 s to 16 s (both of those: 250 k-points) on 16 vCPUs, summing to 28 s.", "r²SCAN relaxation (8 atoms, 500 k-points, spin-polarised, 4 steps): 4 s on 16 vCPUs (AMD EPYC).", "r²SCAN single point (16 atoms, 432 k-points, spin-polarised): 31 s on 16 vCPUs (AMD EPYC).", "r²SCAN single point (8 atoms, 500 k-points, spin-polarised, light settings): 2.2 min on 4 vCPUs (AMD EPYC).", "r²SCAN single point with band energies, 2 runs (8 atoms, 864 k-points, bands at 85 k-points, spin-polarised): 9 to 10 s each on 16 vCPUs (AMD EPYC).", "The learned potential PET-OMat, first guess at the structure, which DFT may not use (8 atoms): 8 s on 4 vCPUs (AMD EPYC).", "r²SCAN single point, 13 runs (8 atoms): from 4 s (5×5×5 k-mesh, spin-polarised) to 40 s (500 k-points, spin-polarised, light settings) on 4 vCPUs (AMD EPYC), summing to 2.6 min.", "r²SCAN single point, 12 runs (spin-polarised): from 8 s (16 atoms, 6×6×6 k-mesh, light settings) to 11 min (64 atoms, 150 k-points) on 16 vCPUs, summing to 24 min.", "r²SCAN relaxation, 6 runs (spin-polarised): from 8 s (8 atoms, 500 k-points, 6 steps) to 21 min (64 atoms, 4×4×4 k-mesh, 7 steps) on 16 vCPUs, summing to 30 min.", "r²SCAN single point with band energies (8 atoms, 864 k-points, bands at 213 k-points, spin-polarised): 16 s on 16 vCPUs (AMD EPYC).", "The learned potential PET-OMat, relaxations of the shaken end members, with the choice of their supercell, 2 runs (64 atoms): 48 to 53 s each on 4 vCPUs (AMD EPYC).", "icet and the learned potential PET-OMat, search for a special quasirandom structure, and its relaxation to start DFT from, 2 runs (64 atoms): 45 to 52 s each on 4 vCPUs.", "r²SCAN relaxation, unconverged (64 atoms, 4×4×4 k-mesh, spin-polarised, 6 steps): 26 min on 16 vCPUs (AMD EPYC).", "Together these used 23 vCPU-hours.", "Its runs, timed or not, include those on its pure end members."]}}